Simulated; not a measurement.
{"formula": "Co3Sn2S2", "space_group": "R-3m", "property": "sound speeds, the Debye temperature, and rough estimates of the thermal conductivity", "method": {"name": "Christoffel's equation for sound, starting from the crystal as relaxed in AM05", "program": "VASP 6.6.1", "run_in": "AM05", "by_quantity": ["Debye temperature, longitudinal speed of sound, transverse speed of sound: AM05, from the elastic constants"], "in_general": "The elastic constants, from strained cells in the ground state's own method, give the speeds and the Debye temperature. Cahill's model gives the conductivity of a glass, and Slack's formula a rough one for the crystal, with no scattering calculated and the anharmonicity guessed from Poisson's ratio. In our test on 51 measured crystals, with r²SCAN's elastic constants, Slack's was typically off by a factor of 2.6, either way. The ground state's own program gives the stresses. Our own scripts fit the elastic constants to them, and apply the published formulas.", "caveats": ["The ground state's runs didn't search the filling of the open d or f shell, so a state of lower energy, perhaps with a gap, may have been missed."]}, "structure": {"cell": {"a": 5.28, "c": 12.973}, "sites": [["Co", "9d", 0.5, 0, 0.5], ["Sn", "3a", 0, 0, 0], ["Sn", "3b", 0, 0, 0.5], ["S", "6c", 0, 0, 0.2817]], "relaxed_in": "AM05", "starting_structure": "a measured one from the Crystallography Open Database"}, "values": {"longitudinal_sound_speed_of_a_polycrystal_in_km/s": 5.27, "shear_sound_speed_of_a_polycrystal_in_km/s": 2.99, "Debye_mean_of_the_sound_speeds_in_km/s": 3.31, "highest_sound_speed_in_any_direction_in_km/s": 5.58, "lowest_sound_speed_in_any_direction_in_km/s": 2.7, "acoustic_impedance_of_a_polycrystal_in_MRayl": 40.1, "Debye_temperature_from_the_elastic_constants_in_K": 401, "least_lattice_thermal_conductivity_at_300_K_by_Cahill's_model_in_W/(m_K)": 0.92, "lattice_thermal_conductivity_at_300_K_by_Slack's_formula_in_W/(m_K)": null}, "notes_on_the_results": {"notes": ["Sound, from the elastic constants by VASP's AM05: in a polycrystal 5.27 km/s lengthwise and 2.99 in shear, from a bulk modulus of 121 GPa, a shear modulus of 67.9 GPa and a density of 7.61 g/cm³. Its acoustic impedance is 40.1 MRayl.", "The three waves' speeds in km/s are 5.19, 3.17 and 2.70 along a; 5.58, 3.04 and 3.04 along c. Over all directions they range from 2.70 to 5.58.", "Debye temperature: 401 K, from a mean speed of 3.31 km/s, which is over the single crystal's directions and weights the slowest waves most.", "Cahill's model gives 0.92 W/(m K) at 300 K for the conductivity that its lattice would have as a glass, which is roughly the least that it could have.", "In AM05 it is a metal, whose electrons carry and scatter heat, so Slack's estimate is left out."]}, "run_times": {"this_calculation": ["The learned potential PET-OMat, finite-difference Hessian to precondition DFT's relaxation, 5 runs (7 atoms): 11 to 13 s each on 4 vCPUs (AMD EPYC), summing to 60 s.", "VASP, AM05 relaxation in a fixed cell for the elastic constants, 5 runs (7 atoms, 13×13×13 k-mesh, spin-polarised): from 9.9 min (2 steps) to 91 min (3 steps) on 16 vCPUs, summing to 4.9 h.", "Together these used 78 vCPU-hours."]}}